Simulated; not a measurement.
{"series": "Selective deposition: a molecule's loss from a layer of HexSH [hexanethiol] on each surface, by H₂ [hydrogen]", "what_changes": "the surface", "about": "These values are gathered from the members' own records, and the series may have further members that aren't given here. A pair of members is compared in the methods that have both. The methods disagree on it if two put it in opposite orders, each by more than any stated margin, and it's otherwise too close to tell if one is within that margin. Signs are counted likewise. A percentage is null where the mean size is within the margin. Agreement between methods doesn't show that they're right.", "quantities": [{"quantity": "the energy of the fastest reaction's top, from the reactants, in eV", "methods_and_checks": ["Each member is the first loss from one small, full layer, of a molecule from its better-held half (or of the nearest pairs, for a disulfide). A molecule's going back as it came is left out of the losses by heat. Which sorts were searched depends on what lies near those molecules, such as a proton of the face's, so a difference between members may be their packings' doing. A lower path, or another reaction altogether, may exist. Plane-wave PAW DFT on slabs in the DFT code. Learned potentials proposed the structures, r²SCAN+rVV10 converged them, and any other method is a single point on those. Energies have no zero-point terms. The fastest of the searched reactions is taken for each member, by transition-state theory at 250 °C and 10 Pa, so its sort can change along the series. No rate can exceed the gas's collisions with a site. A star marks what is bound to the surface, and an amorphous face is one small patch, whose sites may not be typical. A product can fall back until its by-product leaves, or until a further step uses it up, which is assumed to take a second. An H atom that splits off an arriving molecule on a metal is assumed not to return. This method's transition states missed our check against measurements: r²SCAN+rVV10 put 18 of 19, mostly of small molecules on silicon and metals, lower against the gas than experiments do, and was off by 0.38 eV on average (76% of their mean size, or 3.7 decades in a rate at 250 °C), and rev-vdW-DF2 by 0.30 eV (59%). A second check judged r²SCAN+rVV10's mean errors by pass marks that we fixed beforehand. Its measurements are mostly of small molecules, and its desorptions mostly of weakly bound ones, near 200 K. The 55 free-energy barriers to desorption from metals were 22% off, mostly too high, which passes, but is no better than guessing one value for all (rev-vdW-DF2 was 30% off, mostly too low, and misses). Without Au and Ag r²SCAN+rVV10's error is 32%, which would miss. The 31 on bare oxides and graphite were 18% off, which passes (rev-vdW-DF2 was 29% off, and misses). The 20 prefactors of desorption were 1.5 decades off, mostly too high, which only just passes, but is no better than guessing one value for all. The 16 free-energy barriers to a first reaction on metals were 26% off, mostly too low, which misses (rev-vdW-DF2 was 26% off, mostly too low, and misses). The 14 free-energy barriers to a layer's decomposition on metals were 51% off, mostly too high, which misses, and is no better than guessing one value for all (rev-vdW-DF2 was 50% off, and misses). The worst was four times too high, in a perfect layer that left its fragments no free site, and 3 more layers gave no value. The 10 chances that a precursor reacts at a collision were 4.2 decades off, too high in 8, which misses, and is no better than guessing one value for all (rev-vdW-DF2 was 4.0 decades off, too high in 8, and misses). About half of those references are our estimates from the dose that saturates a face, whereas the calculation is for its best site. The 12 chances that H₂ or CH₄ reacts at a collision with a metal were 1.6 decades off, too high in 12, which passes (rev-vdW-DF2 was 1.0 decades off, too high in 10, and passes). The 43 full layers' densities were 27% off, which misses. On metals the outcome was right for 42 of 43 molecules that react on heating, and 18 of 27 that leave whole, which misses. Another 5 of its slowest cases hadn't ended. No rate was checked for a precursor of Mo, Ru or Hf, on a native oxide, or for any precursor on a layer. These are calculated steps on ideal slabs, and no forecast of whether or where a film grows, even where the methods agree. A rule that we built on such steps called 22 of 50 published cases of selective deposition rightly (44%), where always saying “no selectivity” gets 25."], "members": [{"member": "amorphous Al₂O₃ with 7.2 OH per nm²", "note": "C₆H₁₃S* + H₂ → HexSH + H*. ", "r²SCAN+rVV10": 1.71, "rev-vdW-DF2": 1.73, "optB88-vdW": 1.78, "HSE06-D3(BJ)": 1.73, "ωB97M-V": 1.91}, {"member": "bare Cu(111)", "note": "C₆H₁₃S* + H₂ → HexSH + H*. In r²SCAN+rVV10 its products lie 0.67 eV above that top, which can matter more to its rate. Its cell is the wider one.", "r²SCAN+rVV10": 1.19, "rev-vdW-DF2": 1.18, "optB88-vdW": 1.22}, {"member": "bare TiN(100)", "note": "C₆H₁₃S* + H₂ → HexSH + H*. A stretch of its way has no located saddle, and a higher one may lie there. In r²SCAN+rVV10 its products lie 0.91 eV above that top, which can matter more to its rate. Its cell is the wider one. ", "r²SCAN+rVV10": 1.32, "rev-vdW-DF2": 1.34, "optB88-vdW": 1.36}]}, {"quantity": "the fastest reaction's effective free-energy barrier G at 250 °C and 10 Pa, in eV, such that its rate for a site is (kT/h) exp(−G/kT)", "methods_and_checks": ["Each member is the first loss from one small, full layer, of a molecule from its better-held half (or of the nearest pairs, for a disulfide). A molecule's going back as it came is left out of the losses by heat. Which sorts were searched depends on what lies near those molecules, such as a proton of the face's, so a difference between members may be their packings' doing. A lower path, or another reaction altogether, may exist. Plane-wave PAW DFT on slabs in the DFT code. Learned potentials proposed the structures, r²SCAN+rVV10 converged them, and any other method is a single point on those. Energies have no zero-point terms. The fastest of the searched reactions is taken for each member, by transition-state theory at 250 °C and 10 Pa, so its sort can change along the series. No rate can exceed the gas's collisions with a site. A star marks what is bound to the surface, and an amorphous face is one small patch, whose sites may not be typical. A product can fall back until its by-product leaves, or until a further step uses it up, which is assumed to take a second. An H atom that splits off an arriving molecule on a metal is assumed not to return. This method's transition states missed our check against measurements: r²SCAN+rVV10 put 18 of 19, mostly of small molecules on silicon and metals, lower against the gas than experiments do, and was off by 0.38 eV on average (76% of their mean size, or 3.7 decades in a rate at 250 °C), and rev-vdW-DF2 by 0.30 eV (59%). A second check judged r²SCAN+rVV10's mean errors by pass marks that we fixed beforehand. Its measurements are mostly of small molecules, and its desorptions mostly of weakly bound ones, near 200 K. The 55 free-energy barriers to desorption from metals were 22% off, mostly too high, which passes, but is no better than guessing one value for all (rev-vdW-DF2 was 30% off, mostly too low, and misses). Without Au and Ag r²SCAN+rVV10's error is 32%, which would miss. The 31 on bare oxides and graphite were 18% off, which passes (rev-vdW-DF2 was 29% off, and misses). The 20 prefactors of desorption were 1.5 decades off, mostly too high, which only just passes, but is no better than guessing one value for all. The 16 free-energy barriers to a first reaction on metals were 26% off, mostly too low, which misses (rev-vdW-DF2 was 26% off, mostly too low, and misses). The 14 free-energy barriers to a layer's decomposition on metals were 51% off, mostly too high, which misses, and is no better than guessing one value for all (rev-vdW-DF2 was 50% off, and misses). The worst was four times too high, in a perfect layer that left its fragments no free site, and 3 more layers gave no value. The 10 chances that a precursor reacts at a collision were 4.2 decades off, too high in 8, which misses, and is no better than guessing one value for all (rev-vdW-DF2 was 4.0 decades off, too high in 8, and misses). About half of those references are our estimates from the dose that saturates a face, whereas the calculation is for its best site. The 12 chances that H₂ or CH₄ reacts at a collision with a metal were 1.6 decades off, too high in 12, which passes (rev-vdW-DF2 was 1.0 decades off, too high in 10, and passes). The 43 full layers' densities were 27% off, which misses. On metals the outcome was right for 42 of 43 molecules that react on heating, and 18 of 27 that leave whole, which misses. Another 5 of its slowest cases hadn't ended. No rate was checked for a precursor of Mo, Ru or Hf, on a native oxide, or for any precursor on a layer. These are calculated steps on ideal slabs, and no forecast of whether or where a film grows, even where the methods agree. A rule that we built on such steps called 22 of 50 published cases of selective deposition rightly (44%), where always saying “no selectivity” gets 25."], "members": [{"member": "amorphous Al₂O₃ with 7.2 OH per nm²", "note": "C₆H₁₃S* + H₂ → HexSH + H*. In r²SCAN+rVV10 that rate is 10^-13.6 s⁻¹.", "r²SCAN+rVV10": 2.76, "rev-vdW-DF2": 2.79, "optB88-vdW": 2.84, "HSE06-D3(BJ)": 2.79, "ωB97M-V": 2.97}, {"member": "bare Cu(111)", "note": "C₆H₁₃S* + H₂ → HexSH + H*. In r²SCAN+rVV10 its products lie 0.67 eV above that top, which can matter more to its rate. In r²SCAN+rVV10 that rate is 10^-8.8 s⁻¹. Its cell is the wider one.", "r²SCAN+rVV10": 2.27, "rev-vdW-DF2": 2.2, "optB88-vdW": 2.4}, {"member": "bare TiN(100)", "note": "C₆H₁₃S* + H₂ → HexSH + H*. A stretch of its way has no located saddle, and a higher one may lie there. In r²SCAN+rVV10 its products lie 0.91 eV above that top, which can matter more to its rate. In r²SCAN+rVV10 that rate is 10^-11.4 s⁻¹. Its cell is the wider one. ", "r²SCAN+rVV10": 2.54, "rev-vdW-DF2": 2.36, "optB88-vdW": 2.67}]}]}